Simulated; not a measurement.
{"formula": "CrMn2As4", "space_group": "C2/m", "property": "plasma frequency and Fermi velocity", "method": {"name": "r²SCAN", "program": "The DFT code and BoltzTraP2 26.3.1", "known_error": "In our tests on 28 metals, its plasma frequencies missed the measured ones by 13% in the median and were mostly too high, most of all in the magnets Fe and FeSn, at 1.7 and 2.6 times the measured."}, "notes": ["BoltzTraP2 interpolated the bands from 1130 irreducible k-points. The sums over the Fermi surface are at 300 K, without spin–orbit coupling. The plasma frequency is Drude's, unscreened. All electrons are taken to have one mean free path λ, which isn't calculated. Correlations that make electrons heavier are left out.", "These are the figures of the magnetic order that is given, and can change much with that order.", "The remaining notes are on the crystal's structure and ground state.", "r²SCAN puts the magnetic metals Cr, Fe and Co too low in energy beside many of their compounds, so one that has been made can seem unstable, most of all where that element is among its competing phases.", "r²SCAN can give a metal moments that are too large, or that the real one lacks, and can choose the wrong order."], "values": {"plasma_frequency_eV": 3.8, "rms_fermi_velocity_1e5_m_per_s": 5.7, "resistivity_times_mean_free_path_1e-16_ohm_m2": 20.7, "lowest_plasma_frequency_eV": 3.15, "highest_plasma_frequency_eV": 4.59, "resistivity_times_mean_free_path_along_best_axis_1e-16_ohm_m2": 15.2, "resistivity_times_mean_free_path_along_worst_axis_1e-16_ohm_m2": 27.4, "spin_polarisation_of_current_percent": 43}, "structure": {"cell": {"a": 12.806, "b": 3.588, "c": 6.308, "beta": 118.91}, "sites": [["Cr", "2a", 0, 0, 0], ["Mn", "4i", 0.26, 0, 0.2708], ["As", "4i", 0.1217, 0, 0.4511], ["As", "4i", 0.3723, 0, 0.0367]], "relaxed_in": "r²SCAN", "starting_structure": "a calculated one from the Alexandria database"}, "ground_state": {"method": "r²SCAN", "program": "dft", "energy_above_hull_meV_per_atom": 81, "magnetic_order": "ferromagnetic"}, "notes_on_the_results": {"notes": ["The plasma frequency is 4.59 eV along b, 3.51 at 20° from [101] and 3.15 at 21° from c, with a root mean square of 3.80.", "The resistivity times λ is 15.2 × 10⁻¹⁶ Ω m² along b, 23.5 at 18° from the normal to the bc plane and 27.4 at 18° from c, with a harmonic mean of 20.7.", "The mean plasma frequency is 3.22 eV for the majority spin and 2.02 eV for the minority spin, which add in squares. In these sums the two spins have 0.23 and 0.08 states per eV and atom, with root-mean-square velocities of 5.60 and 5.98 × 10⁵ m/s. With one relaxation time, the current's spin polarisation is 43%, in favour of the majority spin."]}, "run_times": {"this_property": ["r²SCAN single point with band energies, 6 runs (7 atoms, 768 k-points, spin-polarised): from 25 s (bands at 152 k-points) to 32 s (bands at 320 k-points) on 16 vCPUs (AMD EPYC), summing to 2.8 min.", "BoltzTraP2, band interpolation and Boltzmann transport, 3 runs (7 atoms, 9 bands): from 7 s (152 irreducible k-points) to 12 s (1,130 irreducible k-points) on 4 vCPUs (AMD EPYC), summing to 27 s.", "Together these used 47 vCPU-minutes."]}}